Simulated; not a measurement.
{"formula": "AgZn8Ga5", "space_group": "I-4", "property": "electric field gradients and quadrupole couplings", "method": {"name": "r²SCAN", "program": "dft", "known_error": "In our tests on 74 crystals, 83 quadrupole couplings of various elements lay typically 10% from the measured ones, and within 25% four times in five, though small ones can be far off."}, "notes": ["The gradients are for atoms at rest. Vzz is the tensor's principal value of largest size. A coupling is the size of eQVzz/h, for the isotope's tabulated quadrupole moment Q (Stone, IAEA, INDC(NDS)-0833, 2021). A site's number counts its element's sites in the structure's order."], "caution": "Some of these results are doubtful; see the notes after them.", "structure": {"cell": {"a": 7.335, "c": 8.799}, "sites": [["Ag", "2a", 0, 0, 0], ["Zn", "8g", 0.0512, 0.3136, 0.8421], ["Zn", "8g", 0.0992, 0.1384, 0.3352], ["Ga", "2c", 0, 0.5, 0.25], ["Ga", "8g", 0.2701, 0.2054, 0.589]], "relaxed_in": "r²SCAN", "starting_structure": "a calculated one from the Alexandria database"}, "values": {"sites": {"Ag": {"Vzz_1e21_V_per_m2": 2.47, "asymmetry": 0.0}, "Zn1": {"Vzz_1e21_V_per_m2": 5.11, "asymmetry": 0.37, "isotope": "67Zn", "quadrupole_coupling_size_MHz": 15.1, "highest_NQR_line_MHz": 4.41}, "Zn2": {"Vzz_1e21_V_per_m2": -2.86, "asymmetry": 0.79, "isotope": "67Zn", "quadrupole_coupling_size_MHz": 8.43, "highest_NQR_line_MHz": 2.31}, "Ga1": {"Vzz_1e21_V_per_m2": 3.61, "asymmetry": 0.0, "Vzz_axis": "along c", "isotope": "69Ga", "quadrupole_coupling_size_MHz": 14.9, "highest_NQR_line_MHz": 7.46}, "Ga2": {"Vzz_1e21_V_per_m2": -3.84, "asymmetry": 0.96, "Vzz_axis": "at 71° to its shortest bond (to Zn)", "isotope": "69Ga", "quadrupole_coupling_size_MHz": 15.9, "highest_NQR_line_MHz": 9.09}}}, "ground_state": {"method": "r²SCAN", "program": "dft", "energy_above_hull_meV_per_atom": 92, "magnetic_order": "none"}, "notes_on_the_results": {"notes": ["By Löwdin's projections, Ga1's p orbital along the axis of Vzz holds 0.68 electrons, and the two across it 0.79 each on average; Ga2's p orbital along the axis of Vzz holds 1.06 electrons, and the two across it 0.98 each on average. These counts move charge from anions to cations, so they compare only between sites with like neighbours, and to about 0.03 electron. In our tests an imbalance of under 0.2 electron followed the gradient poorly.", "At Ag, Zn1 and Zn2, a coarser mesh of k-points may change the gradient by up to a quarter, or by 0.04 × 10²¹ V/m² where it is small.", "Where the asymmetry is near 1, Vzz's sign and axis say little.", "The remaining notes are on the crystal's structure and ground state.", "The crystal's relaxation moved far from the starting structure."]}, "run_times": {"this_property": ["r²SCAN single point with electric field gradients, 2 runs (14 atoms): 24 s (384 k-points) and 43 s (720 k-points) on 16 vCPUs (Intel Xeon).", "r²SCAN single point (14 atoms, 384 k-points): 37 s on 16 vCPUs (Intel Xeon).", "Together these used 28 vCPU-minutes."]}}